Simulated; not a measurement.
{"formula": "In3TiCl6", "space_group": "P2_1/c", "property": "magnetic ordering temperature, exchange couplings and magnons", "method": {"name": "r²SCAN+U+rVV10 (U = 1.4 eV on Ti) fit to collinear orders' energies, with a classical Monte Carlo", "program": "The DFT code and UppASD 6.0.2", "known_error": "On oxides and fluorides with a U it was mostly too low, and came within a quarter of the measured ordering temperature for 7 of 9 in our first test but only 1 of 11 in a second, where it gave 0.1 to 2 times the measured one, and it was far too high for a ferromagnetic iodide."}, "notes": ["These values belong to the calculated collinear order, which may well not be the real one, and another order would have others.", "The couplings are from the energies of collinear orders, with the relaxed crystal held. 13 runs were made, in cells of up to 40 atoms. The k-meshes have 12 to 24 points.", "The Curie–Weiss temperature is much rougher than an ordering temperature, and can have the wrong sign where couplings compete.", "With the same couplings, quantum spins S would have mean-field and Curie–Weiss temperatures (S + 1)/S times as large as these classical ones.", "With a U the couplings and magnons may still be too strong. Classical spins order too low, which can hide that in the temperature.", "The remaining notes are on the crystal's structure and ground state.", "In our tests on five chlorides and bromides, the gap in r²SCAN with a U was up to 1.5 eV too narrow.", "r²SCAN+U+rVV10 can choose the wrong magnetic order, or give one to a crystal that really has none.", "A U can give moments to a compound with one d electron that really has none, as it does the metal SrVO₃, and VO₂, whose ions really pair."], "caution": "Some of these results are doubtful; see the notes after them.", "structure": {"cell": {"a": 6.617, "b": 8.523, "c": 10.886, "beta": 117.58}, "sites": [["In", "2a", 0, 0, 0], ["In", "4e", 0.1939, 0.0755, 0.7504], ["Ti", "2d", 0.5, 0, 0.5], ["Cl", "4e", 0.1594, 0.1434, 0.4762], ["Cl", "4e", 0.2754, 0.7325, 0.9109], ["Cl", "4e", 0.4202, 0.0874, 0.2672]], "relaxed_in": "r²SCAN+U+rVV10 (U = 1.4 eV on Ti)", "starting_structure": "a calculated one from the Alexandria database"}, "values": {"curie_temperature_K": null}, "ground_state": {"method": "r²SCAN+U+rVV10", "program": "dft", "energy_above_hull_meV_per_atom": 6, "magnetic_order": "ferromagnetic", "kind_of_order_is_decided_in_this_method": false}, "notes_on_the_results": {"notes": ["The fit is too poor for any of the figures below to be given as a value. Such a misfit comes from couplings of more than two spins, from orbitals that are filled differently in different orders, or from longer couplings than could be fitted.", "They are fitted to E = −Σ J e·e over pairs of unit vectors, so a positive J favours parallel spins. There are 4 couplings, out to 8.5 Å, which take in those of longer bonds. Of the couplings, 1 is too small to tell from none, and taken as none. The fit misses the energies by 0.05 meV per spin, where those energies span 0.54 meV per spin. The spins are Ti 1.0 μB, by the orders' net moments.", "The chief couplings in meV, each with the first atom's number of such neighbours: Ti–Ti +0.08 (4 at 6.91 Å), +0.04 (4 at 7.63 Å), +0.07 (2 at 8.52 Å).", "All of one atom's couplings add up to: Ti +0.63 meV.", "In the model this order is stable against every small turn, so no spiral, canting or other order lies lower.", "In a classical Monte Carlo (UppASD) it orders at 1.9 K, against 2.4 K in mean field. The Curie–Weiss temperature is +2.4 K for these classical spins.", "Magnons, by UppASD's linear spin-wave theory without anisotropy: their band is 2.0 meV wide, and the stiffness D of ħω = Dq² is 10 meV Å², the geometric mean of three principal values that run from 4.7 to 19. That is an exchange stiffness A of 0.02 pJ/m.", "The remaining notes are on the crystal's structure and ground state.", "The magnetic order is undecided, since the lowest states are too close to rank with confidence.", "The gap depends on the order: in r²SCAN+U+rVV10 and on the same k-points, another state, with opposed spins and no net moment, has a gap that is 0.13 eV wider."]}, "run_times": {"this_property": ["r²SCAN+U+rVV10 single point, 13 runs (spin-polarised): from 17 s (20 atoms, 24 k-points) to 51 s (40 atoms, 12 k-points) on 16 vCPUs (Intel Xeon), summing to 6.3 min.", "UppASD, classical Heisenberg Monte Carlo temperature scan with the model's ground state and spin waves (2 spins and 10 couplings per cell, supercells of some thousands of spins): 19 s on 16 vCPUs (Intel Xeon).", "Together these used 1.8 vCPU-hours."]}}